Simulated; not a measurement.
{"formula": "Ba3P4O13", "space_group": "P1", "property": "relaxed structure and formation energy", "method": {"name": "r²SCAN", "program": "dft", "known_error": "On oxides and halides in our tests, it missed measured formation enthalpies by 0.07 eV per atom and volumes by 1% on average. Its competing phases and elements may have used any of our builds. Put on one zero, their energies agreed within 0.13 meV per atom in nine of ten, but about one magnetic run in fifty ended in another state."}, "notes": ["A learned potential took the relaxation's first steps, and DFT finished it. No distortion of lower symmetry was looked for, except any that an order of spins or orbitals brings, so the crystal may be unstable against one.", "The hull is built from a list of measured and predicted phases of these elements, in the same method. Most of those were relaxed by a learned potential and then loosely by DFT, which in a few left the potential's cell as it was.", "A label such as Ba1 counts that element's sites, in the structure's order.", "The formation energy is relative to bcc Ba, black P (measured enthalpies usually start from red P or else from white P, which lies higher) and O₂ molecules.", "The relaxed crystal is itself among the listed phases, one from the Materials Project.", "The gap in r²SCAN is typically 20 to 30% too narrow, by our tests."], "structure": {"cell": {"a": 5.707, "b": 7.271, "c": 8.041, "alpha": 83.44, "beta": 75.96, "gamma": 70.61}, "sites": [["Ba", "1a", 0, 0, 0], ["Ba", "1a", 0.2882, 0.1737, 0.4493], ["Ba", "1a", 0.6488, 0.5931, 0.2227], ["P", "1a", 0.3073, 0.3934, 0.038], ["P", "1a", 0.6312, 0.7955, 0.762], ["P", "1a", 0.6443, 0.3769, 0.6998], ["P", "1a", 0.9709, 0.7796, 0.4226], ["O", "1a", 0.0354, 0.5618, 0.413], ["O", "1a", 0.1009, 0.2981, 0.1056], ["O", "1a", 0.1913, 0.8606, 0.3614], ["O", "1a", 0.2145, 0.6129, 0.0457], ["O", "1a", 0.3893, 0.9093, 0.7082], ["O", "1a", 0.4036, 0.3445, 0.8337], ["O", "1a", 0.5375, 0.2961, 0.1185], ["O", "1a", 0.5802, 0.4002, 0.5276], ["O", "1a", 0.6516, 0.8365, 0.9357], ["O", "1a", 0.6738, 0.5669, 0.7627], ["O", "1a", 0.7497, 0.8933, 0.3371], ["O", "1a", 0.871, 0.8255, 0.6281], ["O", "1a", 0.8818, 0.2176, 0.7213]], "relaxed_in": "r²SCAN", "before_relaxation": {"source": "a calculated one from the Materials Project", "space_group": "P1", "cell": {"a": 5.717, "b": 7.28, "c": 8.06, "alpha": 83.41, "beta": 75.95, "gamma": 70.65}, "sites": [["Ba", "1a", 0, 0, 0], ["Ba", "1a", 0.2864, 0.1749, 0.4489], ["Ba", "1a", 0.6458, 0.5929, 0.2221], ["P", "1a", 0.3083, 0.3939, 0.0361], ["P", "1a", 0.6325, 0.7958, 0.7601], ["P", "1a", 0.6437, 0.3777, 0.6987], ["P", "1a", 0.9695, 0.7807, 0.4216], ["O", "1a", 0.0357, 0.5634, 0.4116], ["O", "1a", 0.1001, 0.3013, 0.1023], ["O", "1a", 0.1879, 0.8626, 0.3599], ["O", "1a", 0.2206, 0.6125, 0.045], ["O", "1a", 0.391, 0.9129, 0.709], ["O", "1a", 0.4036, 0.3471, 0.8325], ["O", "1a", 0.5369, 0.2937, 0.1163], ["O", "1a", 0.5818, 0.397, 0.5268], ["O", "1a", 0.6568, 0.8326, 0.9331], ["O", "1a", 0.6704, 0.5698, 0.7567], ["O", "1a", 0.7481, 0.8931, 0.3373], ["O", "1a", 0.8709, 0.8255, 0.6261], ["O", "1a", 0.8801, 0.2204, 0.7225]]}}, "values": {"formation_energy_eV_per_atom": -2.89, "energy_above_hull_meV_per_atom": 2, "cohesive_energy_eV_per_atom": 5.72, "band_gap_eV": 6.03, "gap_is_direct": true, "least_direct_gap_eV": 6.03, "density_g_per_cm3": 4.05, "volume_Å3_per_atom": 15.26, "magnetic_order": "none", "dimensions_of_bonding": 3, "is_polar": true, "nearest_neighbours_Å": {"P–O": 1.49, "Ba–O": 2.68}, "neighbours": {"Ba1": "9 O (7 at 2.68 to 2.89 and 2 at 3.29 to 3.43 Å) [1 more O at 3.69 Å]", "Ba2": "8 O at 2.70 to 3.13 Å [2 more O at 3.73 to 3.74 Å]", "Ba3": "9 O at 2.69 to 3.24 Å [1 more O at 3.54 Å]", "P1, P2, P3 and P4": "4 O at 1.49 to 1.65 Å", "O1, O5, O8 and O13": "1 P at 1.49 to 1.51 Å and 2 Ba at 2.68 to 2.91 Å", "O2, O3 and O9": "1 P at 1.50 to 1.52 Å and 3 Ba (2 at 2.69 to 2.80 and 1 at 3.13 to 3.43 Å)", "O4": "1 P at 1.51 Å and 3 Ba (1 at 2.69, 1 at 3.10 and 1 at 3.24 Å)", "O6 and O12": "2 P at 1.58 to 1.65 Å (129 to 130° apart)", "O7 and O11": "1 P at 1.53 Å and 3 Ba at 2.71 to 2.89 Å", "O10": "2 P at 1.60 Å (154° apart)"}, "shortest_distances_of_other_pairs_Å": {"Ba–P": 3.38}, "lowest_mixture_of_other_formulas": [{"formula": "Ba2P2O7", "space_group": "Pnma", "share_of_atoms": 0.55, "formation_energy_eV_per_atom": -3.018, "structure_is_from": "the Materials Project"}, {"formula": "BaP2O6", "space_group": "P2_1/c", "share_of_atoms": 0.45, "formation_energy_eV_per_atom": -2.737, "structure_is_from": "the Materials Project"}], "energy_above_that_mixture_meV_per_atom": 2}, "measured": ["Measured on Ba3P4O13 (phase not stated): density 4.1 g/cm³ (Eu-doped).", "Measured on Ba3P4O13 (P-1): volume 15.02 Å³/atom (293 K, diffraction)."], "notes_on_the_results": {"notes": ["Through its 9 O, Ba1 shares faces with 2 Ba, edges with 4 Ba and 2 P, and corners with 2 Ba and 5 P. Through its 8 O, Ba2 shares edges with 6 Ba and 1 P, and corners with 6 P. Through its 9 O, Ba3 shares faces with 2 Ba, edges with 4 Ba and 3 P, and corners with 2 Ba and 3 P. Through its 4 O, each P shares edges with 0 to 3 Ba, and corners with 3 to 4 Ba and 1 to 2 P (P–O–P 129 to 154°).", "Another structure of this formula, a measured one (COD 2012601) in space group P-1, lies 1 meV per atom below the crystal, which counts as a tie, and has nearly the same volume.", "No moments survive from a start with parallel spins.", "The band gap is direct, at Γ. The valence bands are as high at a point near k = (−0.05, 0.27, 0.01), to within 0.01 eV. Here k is in the reciprocal axes of the conventional cell."]}, "run_times": {"relaxation_and_ground_state": ["The learned potential PET-MAD, first guess at the structure, which DFT may not use (20 atoms): 15 s on 4 vCPUs (Intel Xeon).", "r²SCAN single point, 2 runs (20 atoms): 13 s (36 k-points, spin-polarised) and 24 s (140 k-points) on 16 vCPUs (AMD EPYC).", "r²SCAN relaxation (20 atoms, 36 k-points, 7 steps): 17 s on 16 vCPUs (AMD EPYC).", "r²SCAN single point with band energies, 2 runs (20 atoms, 36 k-points): 18 s (bands at 142 k-points) and 19 s (bands at 45 k-points) on 16 vCPUs (AMD EPYC).", "Together these used 25 vCPU-minutes."]}}